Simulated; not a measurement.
{"series": "3.25 guests per nm² at the asymmetric 52.2° boundary (3 -4 0)/(2 -11 10) (Σ75) of NiAl (CsCl type)", "what_changes": "the guest", "about": "These values are gathered from the members' own records, and the series may have further members that aren't given here. A pair of members is compared in the methods that have both. The methods disagree on it if two put it in opposite orders, each by more than any stated margin, and it's otherwise too close to tell if one is within that margin. Signs are counted likewise. A percentage is null where the mean size is within the margin. Agreement between methods doesn't show that they're right.", "quantities": [{"quantity": "the added specific resistance at 300 K, in fΩ m²", "methods_and_checks": ["Plane-wave DFT, of one flat boundary in a small repeat, which r²SCAN relaxed from learned potentials' proposals. Clean, it has about 0.72 fΩ m² in r²SCAN. A resistance is from the Landauer transmission, and leaves out the perfect crystals' ballistic one. We found no usable measurement of what a known amount of an impurity adds to a boundary's resistance. On elemental metals' clean boundaries this method missed its lab check, as in earlier studies, since real polycrystals resisted up to several times as much. These energies haven't been compared with measurements."], "agreement": {"margin": 0.01, "all methods": {"on_each_pair's_order": {"agree": 33, "disagree": 0, "too_close_to_tell": 3}}, "PBEsol against r²SCAN": {"on_each_pair's_order": {"agree": 35, "disagree": 0, "too_close_to_tell": 1}, "mean_difference": -0.00944, "mean_absolute_difference_as_percent_of_the_mean_size": 5.8}, "LAK against r²SCAN": {"on_each_pair's_order": {"agree": 33, "disagree": 0, "too_close_to_tell": 3}, "mean_difference": 0.00222, "mean_absolute_difference_as_percent_of_the_mean_size": 5.2}}}, {"quantity": "the segregation energy from the bulk, in eV for each guest, which favours the boundary if negative"}]}